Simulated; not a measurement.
{"formula": "Mg2ZnTeO6", "space_group": "R3", "property": "phonon spectrum", "method": {"name": "harmonic phonons by finite displacements in r²SCAN", "program": "The DFT code for the forces and phonopy 4.13 for the interpolation, with our own scripts for the force constants and sums", "known_error": "In our tests of r²SCAN on insulators without moments, the highest optical frequency at Γ, without any longitudinal shift, was typically 1.3% from the measured one (91 crystals) and the entropy at 298 K 1.2% (62), with nine in ten within about 6 and 4%, but one soft polar mode was 30% too low."}, "notes": ["The force constants are from frozen waves at 4 distinct wavevectors, on a superlattice that is at least 10 Å across.", "The LO–TO splitting is from Born charges and ε∞ found by perturbation theory with r²SCAN.", "The optical frequencies at Γ are without the shift of the longitudinal modes.", "The sums over the modes are given whether or not the crystal survives to each temperature, and leave out anharmonicity and thermal expansion.", "An instability between the calculated wavevectors could be missed, as could a weak one to a uniform strain.", "The Debye temperature is that of a Debye spectrum with the same mean frequency, and can lie far from the usual one, which rests on the sound waves.", "The dispersion's lines are in the reciprocal axes of the conventional cell, and run from Γ up to the wave that doubles the primitive cell. A point with * is interpolated, which is least sure for the lowest branches, and can make a real mode imaginary. At ζ = 0 the longitudinal modes have their shift for that direction.", "Wavevectors q are in the reciprocal axes of the conventional cell.", "The values leave out spin–orbit coupling.", "The remaining notes are on the crystal's structure and ground state.", "The gap in r²SCAN is typically 20 to 30% too narrow, by our tests."], "values": {"has_imaginary_modes": false, "highest_frequency_cm-1": 749, "optical_frequencies_at_gamma_cm-1": [120, 191, 191, 248, 270, 270, 298, 298, 307, 334, 334, 393, 393, 403, 417, 442, 442, 447, 513, 513, 535, 580, 580, 637, 667, 667, 706], "highest_longitudinal_frequency_at_gamma_cm-1": 749, "frequencies_at_zone_boundary_cm-1": {"q = (0, 0, 3/2)": [89, 89, 139, 156, 156, 177, 237, 270, 270, 314, 314, 342, 350, 350, 371, 396, 396, 423, 438, 438, 504, 506, 506, 564, 613, 613, 647, 647, 703, 743], "q = (1/2, 0, 1/2)": [98, 107, 113, 145, 172, 189, 223, 259, 261, 291, 306, 332, 345, 356, 363, 386, 393, 418, 432, 468, 478, 517, 520, 591, 596, 611, 631, 668, 716, 723], "q = (0, 1/2, 1)": [106, 126, 138, 145, 156, 195, 213, 244, 269, 289, 300, 316, 352, 368, 375, 377, 389, 413, 448, 472, 488, 517, 528, 572, 588, 642, 651, 669, 700, 713]}, "dispersion_cm-1": {"(ζ, 0, 0)": {"ζ = 0": [0, 0, 0, 120, 191, 205, 248, 270, 270, 298, 301, 307, 334, 341, 393, 399, 403, 417, 442, 447, 472, 513, 535, 575, 580, 616, 637, 667, 706, 749], "ζ = 3/4*": [90, 107, 134, 150, 166, 175, 229, 263, 270, 291, 310, 332, 346, 356, 377, 382, 393, 418, 446, 464, 479, 513, 527, 564, 603, 612, 647, 662, 708, 728], "ζ = 3/2": [106, 126, 138, 145, 156, 195, 213, 244, 269, 289, 300, 316, 352, 368, 375, 377, 389, 413, 448, 472, 488, 517, 528, 572, 588, 642, 651, 669, 700, 713]}, "(ζ, ζ, 0)": {"ζ = 0": [0, 0, 0, 120, 191, 205, 248, 270, 270, 298, 301, 307, 334, 341, 393, 399, 403, 417, 442, 447, 472, 513, 535, 575, 580, 616, 637, 667, 706, 749], "ζ = 1/3*": [102, 121, 137, 144, 157, 182, 215, 243, 262, 292, 308, 333, 348, 361, 375, 386, 394, 406, 434, 474, 482, 514, 519, 584, 596, 628, 637, 674, 708, 715], "ζ = 1/2": [106, 126, 138, 145, 156, 195, 213, 244, 269, 289, 300, 316, 352, 368, 375, 377, 389, 413, 448, 472, 488, 517, 528, 572, 588, 642, 651, 669, 700, 713]}, "(0, 0, ζ)": {"ζ = 0": [0, 0, 0, 156, 191, 191, 254, 270, 270, 298, 298, 334, 334, 361, 393, 393, 404, 419, 442, 442, 489, 513, 513, 564, 580, 580, 667, 667, 704, 740], "ζ = 3/4*": [58, 59, 116, 154, 167, 180, 244, 266, 272, 307, 308, 335, 349, 350, 388, 391, 399, 423, 440, 442, 497, 508, 512, 564, 593, 594, 659, 661, 704, 741], "ζ = 3/2": [89, 89, 139, 156, 156, 177, 237, 270, 270, 314, 314, 342, 350, 350, 371, 396, 396, 423, 438, 438, 504, 506, 506, 564, 613, 613, 647, 647, 703, 743]}}, "density_of_states": {"bin_width_cm-1": 40, "percent_of_modes": [0, 1, 6, 8, 6, 3, 7, 7, 7, 12, 5, 7, 6, 3, 6, 5, 6, 5, 2]}, "mean_frequency_cm-1": 391, "mean_frequency_by_element_cm-1": {"Mg": 333, "Zn": 165, "Te": 262, "O": 469}, "debye_temperature_of_the_mean_frequency_K": 749, "widest_gap_cm-1": 24, "branch_groups": [{"branches": 6, "range_cm-1": [0, 205], "kinetic_energy_percent": {"Zn": 42, "Te": 31, "O": 18}}, {"branches": 17, "range_cm-1": [213, 535], "kinetic_energy_percent": {"O": 61, "Mg": 31}}, {"branches": 5, "range_cm-1": [553, 676], "kinetic_energy_percent": {"O": 93}}, {"branches": 2, "range_cm-1": [700, 749], "kinetic_energy_percent": {"O": 92}}], "zero_point_energy_meV_per_atom": 72.7, "vibrational_free_energy_meV_per_atom": {"50 K": 73, "100 K": 72, "200 K": 65, "298 K": 51, "600 K": -25, "1000 K": -181}, "vibrational_entropy_J_per_K_mol_atoms": {"50 K": 0.7, "100 K": 3.3, "200 K": 10.1, "298 K": 16.5, "600 K": 31.2, "1000 K": 43.2}, "isochoric_heat_capacity_J_per_K_mol_atoms": {"50 K": 1.9, "100 K": 6.1, "200 K": 13.9, "298 K": 18.3, "600 K": 22.9, "1000 K": 24.2}, "isochoric_specific_heat_at_298_K_J_per_g_K": 0.543, "mean_on_site_force_constant_N_per_m": {"Mg": 175, "Zn": 135, "Te": 762, "O": 233}, "rms_displacement_along_one_axis_at_298_K_Å": {"Mg": 0.074, "Zn": 0.084, "Te": 0.055, "O": 0.074}, "rms_displacement_along_one_axis_at_0_K_Å": {"Mg": 0.049, "Zn": 0.043, "Te": 0.028, "O": 0.053}, "rms_displacement_by_axis_at_298_K_Å": {"Mg": {"c": 0.079, "perpendicular to c": 0.071}, "Zn": {"c": 0.099, "perpendicular to c": 0.075}, "Te": {"c": 0.057, "perpendicular to c": 0.054}, "O": {"c": 0.078, "perpendicular to c": 0.072}}}, "structure": {"cell": {"a": 5.161, "c": 13.894}, "sites": [["Mg", "3a", 0, 0, 0], ["Mg", "3a", 0, 0, 0.49], ["Zn", "3a", 0, 0, 0.2162], ["Te", "3a", 0, 0, 0.6953], ["O", "9b", 0.001, 0.7099, 0.6043], ["O", "9b", 0.0299, 0.3351, 0.7639]], "relaxed_in": "r²SCAN", "starting_structure": "a calculated one from the Alexandria database"}, "ground_state": {"method": "r²SCAN", "program": "dft", "energy_above_hull_meV_per_atom": 25, "magnetic_order": "none"}, "notes_on_the_results": {"notes": ["The zone's boundary is listed only where a wave doubles the cell. The softest mode there has 45% of its kinetic energy on Te, 27% on O and 19% on Zn, and moves the atoms mostly perpendicular to c."]}, "run_times": {"this_property": ["r²SCAN single point, 21 runs (10 atoms, 200 k-points): 10 to 15 s each on 4 vCPUs (AMD EPYC), summing to 4.9 min.", "r²SCAN single point, 72 runs (20 atoms, 100 k-points): 6 to 19 s each on 16 vCPUs, summing to 14 min.", "r²SCAN DFPT permittivity and Born charges with their ground state (10 atoms, 98 k-points, further k-points of its own for the field's response): 9 s on 16 vCPUs (Intel Xeon).", "phonopy, phonon spectrum and thermal properties from given force constants (10 atoms): 6 s on 4 vCPUs (AMD EPYC).", "phonopy, phonon density of states from given force constants (10 atoms): 4 s on 4 vCPUs (AMD EPYC).", "phonopy, phonon dispersion from given force constants (10 atoms): 2 s on 4 vCPUs (AMD EPYC).", "Together these used 4.2 vCPU-hours."]}}